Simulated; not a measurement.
{"formula": "TaP4S5Cl5", "space_group": "P-1", "property": "band gap under pressure", "method": {"name": "r²SCAN+rVV10, from cells of slightly less and more volume with the shape and atoms relaxed, at 0 K", "program": "dft", "known_error": "In our tests of r²SCAN on nine mostly stiff crystals without moments, the gap's dE/d ln V was on average 1.0 eV from the measured one and its dE/dP 7 meV per GPa, though a soft crystal's error per GPa can be many times that."}, "notes": ["Its molecules, chains or layers are only weakly bound to one another, so the modulus, and any slope per GPa, is rough.", "The slopes leave out spin–orbit coupling, which can change them.", "The remaining notes are on the crystal's structure and ground state.", "In a crystal of molecules, the gap in r²SCAN+rVV10 was typically 35 to 45% narrower than by G₀W₀ in our tests."], "caution": "The crystal's structure or ground state is in some doubt; see the notes after the results.", "structure": {"cell": {"a": 6.439, "b": 10.071, "c": 12.703, "alpha": 97.32, "beta": 103.46, "gamma": 107.7}, "sites": [["Ta", "2i", 0.1161, 0.2389, 0.3505], ["P", "2i", 0.2527, 0.1837, 0.9103], ["P", "2i", 0.3812, 0.6844, -0.0102], ["P", "2i", 0.4257, 0.0806, 0.8088], ["P", "2i", 0.4571, 0.3962, 0.7564], ["S", "2i", 0.1613, 0.3166, 0.8121], ["S", "2i", 0.2936, 0.5294, 0.0864], ["S", "2i", 0.289, 0.8625, 0.054], ["S", "2i", 0.3306, 0.8728, 0.7462], ["S", "2i", 0.4877, 0.1994, 0.6889], ["Cl", "2i", 0.022, 0.2817, 0.5137], ["Cl", "2i", 0.0403, 0.4426, 0.3075], ["Cl", "2i", 0.1124, 0.0133, 0.3717], ["Cl", "2i", 0.1517, 0.1883, 0.1697], ["Cl", "2i", 0.4984, 0.3459, 0.4289]], "relaxed_in": "r²SCAN+rVV10", "starting_structure": "a calculated one from the Materials Project"}, "values": {"gap_slope_with_pressure_meV_per_GPa": -115, "gap_slope_with_log_volume_eV": 1.46, "least_direct_gap_slope_with_log_volume_eV": 1.47, "hydrostatic_bulk_modulus_GPa": 12.8}, "ground_state": {"method": "r²SCAN+rVV10", "program": "dft", "energy_above_hull_meV_per_atom": 0, "band_gap_eV": 2.19, "band_gap_with_spin_orbit_eV": 2.12, "magnetic_order": "none"}, "notes_on_the_results": {"notes": ["With 2% less and more volume (steps of 0.02 in ln V), and the shape and atoms relaxed, the pressure changes by +0.28 and −0.23 GPa, which is a bulk modulus of 12.8 GPa. Each 1% of volume changes a by 0.40%, b by 0.25% and c by 0.38%, and the angles too.", "The r²SCAN+rVV10 gap changes by −30 meV when squeezed and by +29 meV when stretched, so dE/d ln V is 1.46 eV and dE/dP is −114.6 meV per GPa.", "The gap stays direct, so the least direct gap has nearly the same slope.", "The remaining notes are on the crystal's structure and ground state.", "Learned potentials relaxed some other structures of this formula and put them higher, and DFT didn't calculate them, so one may still be lower."]}, "run_times": {"this_property": ["r²SCAN+rVV10 relaxation in a fixed cell, 11 runs (30 atoms, 60 k-points): from 30 s (1 step) to 3.9 min (8 steps) on 16 vCPUs, summing to 18 min.", "r²SCAN+rVV10 single point with band energies, 3 runs (30 atoms, 16 k-points): from 22 s (bands at 53 k-points) to 30 s (bands at 42 k-points) on 16 vCPUs (Intel Xeon), summing to 75 s.", "Together these used 5.0 vCPU-hours."]}}